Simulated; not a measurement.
{"formula": "Ca2Ag4GaAl3", "space_group": "P-4m2", "property": "optical response and colour of a metal", "method": {"name": "r²SCAN", "program": "dft", "known_error": "In our tests on 21 metals, its reflectance near 633 nm missed the measured one by 4 percentage points in the median, but by 19 to 28 in copper, TiN and AuAl₂, and in an earlier test by 38 in VN."}, "notes": ["The spectrum is that of independent particles, without local fields or spin–orbit coupling. The free electrons' damping isn't calculated, but taken as 0.1 eV. The transitions between bands are smeared by 0.1 eV, and their lifetimes, which would smooth peaks and dips, are left out.", "A reflectance is a flat surface's at normal incidence, and the colour is that of its mirror reflection in daylight. They and ε are means over polarisations. The film is free-standing and has that mean ε, and the sunlight is AM1.5G. The sphere is far smaller than the wavelength, and a value for a range is a mean over photon energy. The dip is the lowest clear local minimum from 390 to 750 nm, and its place is only rough.", "r²SCAN puts the filled d bands of Ag too high, so any transitions from them begin too low, in a true metal by some tenths of an eV.", "The lowest plasmon is taken as the first energy at which ε₁ rises through zero with an ε₂ under 2, or under 5 if that zero is sharp. The strongest peak of energy loss can lie far higher. Over 8 eV ε₁ often grazes zero, so the plasmon can be many eV wide, and another zero could have counted. Its energy hasn't been tested against measurement."], "structure": {"cell": {"a": 4.326, "c": 11.011}, "sites": [["Ca", "2g", 0, 0.5, 0.2534], ["Ag", "1a", 0, 0, 0], ["Ag", "1b", 0.5, 0.5, 0], ["Ag", "2g", 0, 0.5, 0.6374], ["Ga", "1c", 0.5, 0.5, 0.5], ["Al", "1d", 0, 0, 0.5], ["Al", "2g", 0, 0.5, 0.8683]], "relaxed_in": "r²SCAN", "starting_structure": "a calculated one from the Alexandria database"}, "values": {"unscreened_plasma_energy_of_free_electrons_eV": 5.85, "least_unscreened_plasma_energy_over_polarisations_eV": 4.48, "polarisation_of_plasmon_and_onset": "across c", "lowest_plasmon_eV": 11.12, "interband_onset_eV": null, "reflectance_percent": {"450 nm": 66, "550 nm": 78, "633 nm": 78, "650 nm": 77}, "permittivity_at_633_nm": {"ε1": -18, "ε2": 13}, "dip_in_reflectance": {"wavelength_nm": 740, "reflectance_percent": 73}, "interband_ε2": {"0.5 eV": 88, "0.75 eV": 45, "1 eV": 24, "1.25 eV": 19, "1.5 eV": 16, "2 eV": 11, "3 eV": 3.5, "5 eV": 4.7}, "plasmonic_quality_−ε1/ε2_at_633_nm": 1.4, "colour_CIELAB": {"L*": 91, "a*": -4, "b*": 9, "C*": 10}, "sunlight_absorbed_by_an_opaque_piece_percent": 23, "daylight_through_a_10_nm_film_percent": 36, "width_of_hyperbolic_range_eV": 0.0, "absorption_of_a_small_sphere_in_water_um2_per_um3": {"400 to 700 nm": 32, "700 to 1350 nm": 3.6}, "mean_interband_ε2_from_800_to_2500_nm": 33}, "ground_state": {"method": "r²SCAN", "program": "dft", "energy_above_hull_meV_per_atom": 86, "magnetic_order": "none"}, "notes_on_the_results": {"notes": ["The free electrons' plasma energy is 5.85 eV (6.4 across c and 4.5 along c). The plasmon is given for light polarised across c, where the crystal conducts best. With the transitions between bands, the lowest plasmon lies at 11.12 eV, where that polarisation's ε₁ rises through zero and ε₂, with the free electrons' part, is 0.91. By axis, the lowest plasmons are: none under 8 eV across c and 3.04 eV along c.", "Up to 8 eV, the mean ε₂ of the transitions between bands has a local peak of 7.4 at 3.6 eV. For light polarised across c, the ε₂ of the transitions between bands is already over 1 at 0.3 eV, the lowest energy that is looked at, so no onset is given. A clear window, in which it stays under 1 just above the plasmon, is looked for only where the plasmon lies under 5 eV.", "Between 0.5 and 5 eV, a small sphere of it in water absorbs with its most prominent peak at 3.03 eV, where its cross-section for each volume is 72 μm² per μm³ and ε is −4.1 + 3.8i for the polarisation that absorbs most. By 5 eV that cross-section has risen further, to 102. The sphere's plasmon needs ε₁ near −3.5 and a small ε₂.", "From 3.05 eV to 3.56 eV, ε₁ is negative for one polarisation and positive for another. But to count as hyperbolic it has to be larger in size than ε₂ in both, and no such range is 0.05 eV wide. Within that stretch it comes nearest at 3.20 eV, where ε is −2.3 + 4.5i across c and 2.1 + 5.6i along c."]}, "run_times": {"this_property": ["r²SCAN single point with independent-particle optics (10 atoms, 294 k-points, 147-point k-mesh for the optics, 133 bands, k·p interpolation between the k-points): 84 s on 4 vCPUs (AMD EPYC)."]}}